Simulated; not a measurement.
{"formula": "TlAcOBr2", "space_group": "P4/nmm", "property": "relaxed structure and formation energy", "method": {"name": "r²SCAN+rVV10", "program": "our DFT code", "known_error": "On layered crystals in our tests, it missed measured formation enthalpies by 0.08 eV per atom and volumes by 1.9% on average."}, "notes": ["A learned potential took the relaxation's first steps, and DFT finished it. No distortion of lower symmetry was looked for, except any that an order of spins or orbitals brings, so the crystal may be unstable against one.", "The values with spin–orbit coupling rest on a further run, with no atom moved. All the others leave it out. In our tests on six compounds, our DFT code and VASP differed by 0.01 eV per atom on average in the coupling's effect on the formation energy.", "The hull is built from a list of measured and predicted phases of these elements, in the same method. Most of those were relaxed by a learned potential and then loosely by DFT, which in a few left the potential's cell as it was.", "Without spin–orbit coupling, which lowers free atoms of Tl, Pb, Bi and Po, the cohesive energy is too high.", "A label such as Br1 counts that element's sites, in the structure's order.", "Our list of phases has no other structure of this formula, so none was compared.", "Actinium has no stable isotope, so this crystal is radioactive.", "The gap in r²SCAN+rVV10 is typically 20 to 30% too narrow, by our tests."], "structure": {"origin_choice": 2, "cell": {"a": 4.283, "c": 17.038}, "sites": [["Tl", "2c", 0.25, 0.25, 0.3819], ["Ac", "2c", 0.25, 0.25, 0.9268], ["O", "2a", 0.75, 0.25, 0], ["Br", "2c", 0.25, 0.25, 0.1648], ["Br", "2c", 0.25, 0.25, 0.5699]], "relaxed_in": "r²SCAN+rVV10", "before_relaxation": {"source": "a calculated one from the Alexandria database", "space_group": "P4/nmm", "origin_choice": 2, "cell": {"a": 4.332, "c": 18.094}, "sites": [["Tl", "2c", 0.25, 0.25, 0.3859], ["Ac", "2c", 0.25, 0.25, 0.9316], ["O", "2a", 0.75, 0.25, 0], ["Br", "2c", 0.25, 0.25, 0.1572], ["Br", "2c", 0.25, 0.25, 0.5694]]}}, "values": {"formation_energy_eV_per_atom": -2.296, "energy_above_hull_meV_per_atom": 96, "cohesive_energy_eV_per_atom": 4.7, "band_gap_eV": 2.33, "gap_is_direct": false, "least_direct_gap_eV": 2.46, "density_g_per_cm3": 6.45, "volume_Å3_per_atom": 31.26, "magnetic_order": "none", "formation_energy_with_spin_orbit_eV_per_atom": -2.261, "band_gap_with_spin_orbit_eV": 2.31, "least_direct_gap_with_spin_orbit_eV": 2.43, "dimensions_of_bonding": 2, "is_polar": false, "nearest_neighbours_Å": {"Ac–O": 2.48, "Tl–Br": 3.14, "Ac–Br": 3.41}, "neighbours": {"Tl": "6 Br (4 at 3.14, 1 at 3.20 and 1 at 3.70 Å)", "Ac": "4 O at 2.48 Å and 4 Br at 3.41 Å [1 more Br at 4.06 Å]", "O": "4 Ac at 2.48 Å", "Br1": "4 Ac at 3.41 Å and 1 Tl at 3.70 Å", "Br2": "5 Tl (4 at 3.14 and 1 at 3.20 Å)"}, "shortest_distances_of_other_pairs_Å": {"Ac–Ac": 3.92}, "lowest_mixture_of_other_formulas": [{"formula": "AcOBr", "space_group": "P4/nmm", "share_of_atoms": 0.6, "formation_energy_eV_per_atom": -3.35, "structure_is_from": "the Materials Project"}, {"formula": "TlBr", "space_group": "Pm-3m", "share_of_atoms": 0.4, "formation_energy_eV_per_atom": -0.954, "structure_is_from": "the Materials Project"}], "energy_above_that_mixture_meV_per_atom": 96}, "notes_on_the_results": {"notes": ["Through its 6 Br, Tl shares edges with 8 Tl, and corners with 4 Tl (Tl–Br–Tl 150°) and 4 Ac. Through its 4 O and 4 Br, Ac shares faces with 4 Ac, edges with 4 Ac, and corners with 4 Tl and 4 Ac.", "The strongest bonds, judged by their lengths, form layers, and the shortest contact between those is Tl–Br at 3.70 Å.", "The formation energy is relative to hcp Tl, fcc Ac, O₂ molecules and solid Br₂.", "No moments survive from a start with parallel spins.", "The band gap is indirect, from a point near k = (0.41, 0, 0) to Z. The least direct gap lies at Z. Here k is in the reciprocal axes of the conventional cell."]}, "run_times": {"relaxation_and_ground_state": ["The learned potential PET-MAD, first guess at the structure, which DFT may not use (10 atoms): 12 s on 4 vCPUs (AMD EPYC).", "Our DFT code, r²SCAN+rVV10 single point, 2 runs (10 atoms, 32 k-points): 27 s and 80 s (spin-polarised) on 4 vCPUs (Intel Xeon).", "Our DFT code, r²SCAN+rVV10 relaxation, 2 runs (10 atoms, 32 k-points): 42 s (2 steps) and 5.2 min (13 steps) on 4 vCPUs (Intel Xeon).", "Our DFT code, r²SCAN+rVV10 relaxation (10 atoms, 144 k-points, 2 steps): 21 s on 16 vCPUs (Intel Xeon).", "Our DFT code, r²SCAN+rVV10 single point with band energies, 3 runs (10 atoms, 32 k-points): from 29 s (bands at 10 k-points) to 39 s (bands at 43 k-points) on 4 vCPUs (Intel Xeon), summing to 97 s.", "Our DFT code, r²SCAN+rVV10+SOC single point with band energies (10 atoms, 32 k-points, bands at 11 k-points): 37 s on 16 vCPUs (Intel Xeon).", "Together these used 54 vCPU-minutes."]}}